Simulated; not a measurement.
{"defect": "one of the stack's own Si–Si bonds", "passivant": "O", "place": "1.6 Å into the Si₀.₅Ge₀.₅ from interface 1, strained Si₀.₅Ge₀.₅(001) under SiO₂", "stack": "SiO₂ on strained Si₀.₅Ge₀.₅(001)", "series": ["the passivants of one bond (at Si89–Si104, one of the stack's own Si–Si bonds) in a stack of SiO₂ on strained Si₀.₅Ge₀.₅(001), by the passivant"], "model": "The clean cell has 208 atoms and is 10.9 × 10.9 Å in the plane. It repeats 18 Å of Si₀.₅Ge₀.₅ and 12 Å of amorphous SiO₂, with no vacuum. In the plane the Si₀.₅Ge₀.₅ has r²SCAN's lattice constant of Si (a = 5.444 Å). The alloy is ordered, but its atoms that bond to the film's anions are all Si, and so are those that bear H. Its band edges are those of a 16-atom cell, which in r²SCAN lay within 0.06 eV (about 10% of the gap) of the mean of six random 64-atom ones. The film is one small, fully bonded network of about 2.2 g/cm³, which stands in for the glass. The channel's atoms with one, two and three bonds to O number 2, 5 and 2 at interface 1, and 2, 5 and 0 at interface 2. The cell has the bonds of a model of SiO₂ on Si(001). That is one of 48 networks that were annealed by switching bonds under a model of springs, with six H atoms on chosen sorts of site. The learned potential PET-MAD relaxed the lowest, and r²SCAN chose among eight for a low energy, a clean gap, a small field in the channel and a usual density. The cell was aged until 47 anneals and pushes with PET-MAD proposed nothing that r²SCAN put 0.01 eV lower. r²SCAN then relaxed its atoms and its period. A real interface has many local structures, and this is only one. The disorder of so small a cell leaves a built-in field of about 0.5 V/nm in the film, in HSE06, which shifts its levels with depth.", "method": "Plane-wave PAW DFT in our DFT code, with waves that fade out about a cutoff of 510 eV and end at 561, the one k-point (¼, ¼, ¼) and 0.01 eV of Gaussian smearing. The meta-GGA r²SCAN and the screened hybrid HSE06 each relaxed all the atoms, at a fixed lattice. The learned potential PET-MAD, which knows no charge, relaxed 44 starts of the bare defect and 44 with the passivant, and proposed their forms. Rough neutral single points, and then the relaxed states' orbitals, suggested which charges could be stable with the Fermi level between about -1.6 and 2.5 eV on HSE06's scale below. No charge past ±4 was tried, nor past ±2 in a cell that differs from the clean one only by an O atom or an added H. r²SCAN relaxed the likeliest forms, and any that were built by rule, with the charge +3, +2, +1 or 0 when bare and 0 with the passivant. In each charge that the bare defect or the passivated one held, it also relaxed any new form among the lowest two that another learned potential found from those forms and 32 or more distortions. For the bare and the passivated defect that search had two rounds, whose starts and forms are counted together, repeats included. The second had more and other distortions, and handed up to twice as many forms to r²SCAN. HSE06 relaxed the lowest of them, and further starts. Each charge's lowest state was then solved again with a free spin and a search for lower electronic states. A charge counts only if it stays at the defect, and its periodic images are removed by this study's own solution of Komsa and Pasquarello's model for layered dielectrics. The single points are only of the charges that HSE06 holds. So small a cell can't show a shallow level. A layer's band edges are calculated apart, in the same functional on a k-mesh, and lined up by the potential at its inner atoms. They are the bulk material's, and lack a thin layer's confinement, though a monolayer's are those of the lone sheet. A crystal's have r²SCAN's shift from spin–orbit coupling, which nothing else has, and a glass's lie in the tails of its bands. No energy has vibrations or temperature.", "known_errors": "Against 10 measured activation energies of H₂'s reaction with dangling bonds and of the H's loss, with zero-point terms, HSE06 was 0.35 eV off on average (16% of their size). That missed our marks, but beat predicting no change between like cases. The others' mean misses were: HISS 0.36 eV (17%), r²SCAN 0.39 eV (18%). At the Si and Ge of a channel, its barriers counted from H₂ in the gas were on average 0.33 eV too low (21%), and its energies to free an H atom 0.48 eV too high (18%). Some of the measured barriers count from H₂ dissolved in the oxide, which could move that first error by 0.1 eV (6%) either way. Those are all in Si, SiGe, SiC or SiO₂, and no other material's, passivant's or step's energy was checked. r²SCAN's anharmonic X–H stretches were on average 2.6% from 12 measured ones, some of them on free surfaces. That failed our check, as it did no better between like cases than predicting no change. Against 10 measured levels of dangling bonds at Si and SiC under SiO₂, HSE06 was 0.58 eV off on average (28% of the gap). That failed our check, as it did no better between like cases than predicting no change. On Si its +1/0 levels were on average 0.31 eV too low (28%), and its 0/−1 levels 0.13 eV too high (12%). On SiC those of a C adatom over a second-layer C, which may not be the measured centre, were 2.01 eV too high (62%). Against 46 measured levels of main-group defects in bulk crystals, placed in the middle of such stacks' channels, HSE06 gave a value for 43, and was 0.13 eV off on average (7% of the gap). That missed our marks, but beat predicting no change between like cases. Against 24 measured levels of transition metals placed likewise, HSE06 was 0.18 eV off on average (13% of the gap). That passed our check. Against 9 measured levels in insulators, which are less surely assigned, HSE06 gave a value for 7, and was 0.54 eV off on average (8% of the insulator's calculated gap), mostly too low. That missed our marks, but beat predicting no change between like cases. Against 36 measured valence offsets at insulators, HSE06 was 0.73 eV off on average (36% of their size), mostly too low. That missed our marks, but beat predicting no change between like cases. HSE06's isotropic hyperfine couplings were a median of 22% from 9 measured ones. That missed our marks, but beat predicting no change between like cases. This stack's HSE06 barrier for electrons from Si₀.₅Ge₀.₅ into amorphous SiO₂, as a mean over its interfaces, is 0.70 eV (23%) under one laboratory's measurement. A 4×4 k-mesh moved r²SCAN's formation energies of seven defects by up to 0.03 eV (about 1%) in a stack on Si that is 12 Å wide, and a Si vacancy's by 0.18 eV (about 5%) in one of 11 Å. The search for forms had one round unless the method says two, and it can miss a lower one, above all in a glass. After one round, a harder search put some charge over 0.1 eV lower in r²SCAN in 18 of 70 random defects, by 0.55 eV on average (19% of those formation energies) and up to 1.3. After two, a third round did so in 8 of 50 others, by 0.47 eV on average (23% of those formation energies) and up to 1.0. A state with fewer than two unpaired electrons had our DFT code's light search for lower electronic states, and its standard one lowered none of 180 such states. In 139 defects, VASP's r²SCAN levels on the same structures differed by 0.02 eV on average (0.8% of the first layer's HSE06 gap). In 73 cases drawn at random, a wider search from another seed found a passivated form over 0.1 eV lower in r²SCAN for 21, by up to 3.44 eV (74% of its binding energy). In 69 cases, VASP's r²SCAN binding energy on the same structures differed by 0.03 eV on average (0.5%).", "notes": ["Bare: At a level outside the gap of Si₀.₅Ge₀.₅, one of the two charges would in time give its carrier to those bands. It stays at the defect here, since this thin cell's gap is wider or its own atoms hold it.", "With the passivant: No other charge was run, as no form had an orbital at the defect that could take one in that range. This cell can't show a shallow level."], "conventions": "Edges, levels and orbitals count from each functional's own valence edge of Si₀.₅Ge₀.₅, where that layer comes nearest to the bare defect. A built-in field makes that edge vary with depth, which moves any energy that changes the charge. A binding energy is what it takes to remove the passivant, and a reaction energy is negative where passivation gives energy off. An energy at an edge or at mid-gap has the Fermi level there in Si₀.₅Ge₀.₅, and each defect in its lowest held charge. Atoms keep their numbers in the clean stack, added ones follow those, and z runs across the layers. Each near atom is at its periodic image nearest the defect, so a bond may cross the cell's edge. An IAO charge is an atom's charge in our DFT code's intrinsic atomic orbitals.", "band_edges_eV": {"HSE06": {"Si₀.₅Ge₀.₅": {"valence": 0.0, "conduction": 0.74}, "amorphous SiO₂": {"valence": -3.99, "conduction": 3.48}}, "HISS": {"Si₀.₅Ge₀.₅": {"valence": 0.0, "conduction": 0.98}, "amorphous SiO₂": {"valence": -4.53, "conduction": 4.01}}, "TASK": {"Si₀.₅Ge₀.₅": {"valence": 0.0, "conduction": 0.72}, "amorphous SiO₂": {"valence": -3.8, "conduction": 4.7}}, "r²SCAN": {"Si₀.₅Ge₀.₅": {"valence": 0.0, "conduction": 0.42}, "amorphous SiO₂": {"valence": -3.37, "conduction": 2.99}}, "G₀W₀ from HSE06, in the bulk crystal, on HSE06's scale, with no like correction to the defect's levels": {"known_error": "G₀W₀'s edges aren't shown to be better than the hybrids'. It has no vertex terms or vibrations, its gap of Si is 1.41 eV, or 26% over the 1.12 measured at room temperature, and a start from r²SCAN made seven crystals' gaps 6 to 15% narrower.", "Si₀.₅Ge₀.₅": {"valence": -0.55, "conduction": 0.43}}}, "binding_energy_eV": {"against a free O atom": {"with both in charge 0": {"HSE06": 7.05, "HISS": 7.22, "r²SCAN": 7.35}, "at the valence edge": {"HSE06": 7.05, "HISS": 7.22, "r²SCAN": 7.35}, "at mid-gap": {"HSE06": 7.05, "HISS": 7.22, "r²SCAN": 7.35}, "at the conduction edge": {"HSE06": 7.05, "HISS": 7.22, "r²SCAN": 7.35}}}, "reaction_energy_at_mid-gap_eV": {"exchanging atoms with O₂ molecules": {"HSE06": -4.34, "HISS": -4.69, "r²SCAN": -4.52}, "from H₂O, giving off H₂": {"HSE06": -1.72, "HISS": -1.93, "r²SCAN": -2.03}}, "effect on the gap of Si₀.₅Ge₀.₅": {"bare, it is neutral across the gap; with the passivant, it is neutral across the gap": ["HSE06", "HISS", "r²SCAN"]}, "lowest_held_charges_as_the_Fermi_level_rises_through_that_gap": {"bare": {"HSE06": ["0"], "HISS": ["0"], "TASK": ["0"], "r²SCAN": ["0"]}, "passivated": {"HSE06": ["0"], "HISS": ["0"], "r²SCAN": ["0"]}}, "charge_transition_levels_eV": {"bare": {"+1/0": {"HSE06": -1.39, "HISS": -1.3, "TASK": -1.94, "r²SCAN": -1.56}}, "passivated": "No deep level was found."}, "agreement_of_the_functionals": {"spread_of_the_binding_energy_at_mid-gap": "0.30 eV, or 4% of HSE06's binding energy", "all_give_the_reaction_with_the_elements_one_sign": true, "all_give_one_effect_on_the_gap": true}, "bare_at_mid-gap_in_HSE06": [{"charge": "0", "net_spin_moment_mu_B": 0, "atoms": [{"atom": "Si89", "bonds_angstrom": {"O107": 1.636, "Si83": 2.307, "Si104": 2.331, "Ge86": 2.37}, "bond_angles_degrees": [102.7, 103.2, 104.9, 110.4, 112.5, 121.8], "iao_charge": 0.49, "iao_charge_in_the_clean_stack": 0.49}, {"atom": "Si104", "bonds_angstrom": {"O196": 1.64, "O144": 1.65, "Si96": 2.306, "Si89": 2.331}, "bond_angles_degrees": [104.4, 107.4, 107.4, 108.0, 109.8, 119.7], "iao_charge": 1.02, "iao_charge_in_the_clean_stack": 1.02}], "distances_across_the_defect_angstrom": {"Si89–Si104": 2.33}, "largest_move_of_a_host_atom_angstrom": {"within 5 Å": 0.01, "beyond": 0.01}, "included_correction_for_periodic_images_eV": 0.0}], "passivated_in_HSE06": [{"charge": "0", "net_spin_moment_mu_B": 0, "atoms": [{"atom": "O209", "bonds_angstrom": {"Si104": 1.64, "Si89": 1.649}, "bond_angles_degrees": [133.8], "iao_charge": -0.91}, {"atom": "Si89", "bonds_angstrom": {"O107": 1.616, "O209": 1.649, "Si83": 2.298, "Ge86": 2.346}, "bond_angles_degrees": [106.9, 108.4, 109.3, 109.4, 111.0, 111.8], "iao_charge": 1.06, "iao_charge_in_the_clean_stack": 0.49}, {"atom": "Si104", "bonds_angstrom": {"O196": 1.631, "O144": 1.637, "O209": 1.64, "Ge103": 2.344}, "bond_angles_degrees": [103.4, 105.4, 106.0, 111.9, 114.1, 115.9], "iao_charge": 1.45, "iao_charge_in_the_clean_stack": 1.02}, {"atom": "Ge95", "bonds_angstrom": {"Si85": 2.369, "Si98": 2.375, "Si96": 2.404, "Ge84": 2.408}, "bond_angles_degrees": [94.5, 102.8, 103.0, 108.9, 113.6, 133.7], "iao_charge": -0.2, "iao_charge_in_the_clean_stack": -0.16}, {"atom": "Ge103", "bonds_angstrom": {"Si104": 2.344, "Si105": 2.354, "Si96": 2.377, "Si125": 2.408}, "bond_angles_degrees": [91.6, 108.2, 109.6, 111.5, 114.0, 120.7], "iao_charge": -0.4, "iao_charge_in_the_clean_stack": -0.24}, {"atom": "Si96", "bonds_angstrom": {"Ge103": 2.377, "Si87": 2.395, "Ge95": 2.404, "Ge88": 2.429}, "bond_angles_degrees": [100.7, 106.0, 108.0, 108.7, 110.2, 123.0], "iao_charge": 0.1, "iao_charge_in_the_clean_stack": -0.06}], "distances_across_the_defect_angstrom": {"Si89–Si104": 3.03}, "new_bonds_angstrom": {"Si89–O209": 1.65, "Ge95–Si96": 2.4, "Ge103–Si104": 2.34, "Si104–O209": 1.64}, "broken_bonds_angstrom": {"Si89–Si104": 3.03, "Ge95–Ge103": 3.68, "Si96–Si104": 3.38}, "largest_move_of_a_host_atom_angstrom": {"within 5 Å": 1.1, "beyond": 0.41}, "included_correction_for_periodic_images_eV": 0.0, "near_atoms_angstrom": {"O209": [-0.1, -0.35, -0.23], "Si104": [-0.83, -0.32, 1.24], "Si89": [0.93, 0.67, -1.01], "O107": [1.77, 1.52, 0.08], "O144": [-1.44, 1.19, 1.41], "O196": [0.33, -0.75, 2.3], "Ge86": [-0.31, 2.17, -2.32], "Si83": [2.46, -0.5, -2.27], "Si101": [-2.53, 2.23, 0.73], "Ge103": [-2.42, -2.03, 1.45], "Si97": [1.79, 2.88, 0.95], "Si96": [-2.35, -2.48, -0.88], "Si87": [-3.04, -0.52, -2.07], "Si131": [0.99, -2.13, 2.87], "O197": [1.51, 2.38, 2.44], "Ge88": [-0.35, -3.28, -2.01], "Si78": [-1.7, 0.76, -3.57], "Ge75": [0.99, -1.87, -3.53], "Si92": [3.82, -1.78, -0.89], "O191": [-0.04, -3.4, 2.9], "Si125": [-1.65, -3.66, 3.05], "O174": [-4.17, 0.23, 2.97], "Si105": [-4.49, -1.19, 2.2], "Ge95": [-4.03, -4.19, -1.05], "Si85": [-2.89, 4.96, -2.21], "Ge84": [5.14, -3.13, -2.36], "Si98": [5.35, -5.17, 0.49]}}], "higher_forms_with_the_passivant": {"charge 0": {"r²SCAN": [{"eV_higher": 0.29, "net_spin_moment_mu_B": 0, "new_bonds_angstrom": {"Si89–O209": 1.63, "Si104–O209": 1.61}, "broken_bonds_angstrom": {"Si89–Si104": 2.98}}, {"eV_higher": 1.19, "net_spin_moment_mu_B": 0, "new_bonds_angstrom": {"Si96–O209": 1.63, "Si104–O209": 1.62}, "broken_bonds_angstrom": {"Si96–Si104": 3.08}}, {"eV_higher": 2.78, "net_spin_moment_mu_B": 0, "new_bonds_angstrom": {"Si74–Si89": 2.38, "Si83–O209": 1.67, "Si104–O209": 1.63}, "broken_bonds_angstrom": {"Si74–Si83": 3.54, "Si89–Si104": 3.95}}]}}, "run_times": ["r²SCAN relaxation in our DFT code, 13 runs (208 atoms): 54 to 414 s each on 16 vCPUs (AMD EPYC, AMD EPYC 9755, Intel Xeon).", "search of the defect's forms with the learned potential PET-MAD, 4 runs (208 to 209 atoms): 115 to 178 s each on 16 vCPUs (Intel Xeon).", "r²SCAN single point with a search for lower states in our DFT code, 4 runs (208 atoms): 113 to 633 s each on 16 vCPUs (AMD EPYC, Intel Xeon).", "r²SCAN rough single points on the proposed forms in our DFT code, 5 runs (208 to 209 atoms): 59 to 190 s each on 16 vCPUs (AMD EPYC 9755, Intel Xeon).", "relaxations with a learned potential, and not DFT, 7 runs (208 to 209 atoms): 4 to 10 s each on one shared H100.", "HSE06 relaxation in our DFT code, 4 runs (208 atoms): 292 to 3,841 s each on 16 vCPUs (AMD EPYC, Intel Xeon).", "HSE06 single point with a search for lower states in our DFT code (208 atoms): 31 s on one H200.", "HSE06 single point with a search for lower states in our DFT code, 4 runs (208 to 209 atoms): 34 to 46 s each on one H100.", "HISS single point with a search for lower states in our DFT code, 4 runs (208 to 209 atoms): 48 to 64 s each on one H100.", "TASK single point with a search for lower states in our DFT code, 2 runs (208 atoms): 12 to 13 s each on one H100.", "TASK single point with a search for lower states in our DFT code (208 atoms): 99 s on 16 vCPUs (AMD EPYC).", "r²SCAN relaxation in our DFT code, 6 runs (208 to 209 atoms): 11 to 28 s each on one H100.", "r²SCAN single point with a search for lower states in our DFT code (209 atoms): 12 s on one H100.", "HSE06 relaxation in our DFT code (209 atoms): 19 s on one H100."]}